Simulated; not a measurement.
{"formula": "LaMgGe", "space_group": "P4/nmm", "property": "surface energy and work function", "of": {"face": "(1 0 0)", "termination": "half a plane of LaMgGe, with LaMgGe at 2.18 Å beneath it as cut"}, "method": {"name": "r²SCAN on a slab", "program": "dft", "known_error": "In our r²SCAN tests on four faces of Fe and Ni, work functions were 0.25 to 1.0 eV too low, and Fe's mean surface energy matched measurement; other magnets' are untested."}, "notes": ["The slab was started in the crystal's magnetic order, and no other was tried at the face.", "The surface stress is rough: in our test on one face of a metal, it went from 0.8 to 1.9 N/m with the mesh and the thickness.", "The moments are sizes, for each element's outermost atoms, however deep those lie. Each is within a sphere whose radius is about 0.4 of its atom's shortest bond, so a change in that bond at the face changes the value by that alone.", "The cut leaves half of one plane on each side, and a face that ends in a whole plane can have very different values.", "The slab is bare and stoichiometric. A learned potential (PET-OMat) chose its cut and starting positions, from which r²SCAN relaxed it. A reconstruction may have been missed, and no other thickness was tried.", "The remaining notes are on the crystal's structure and ground state.", "r²SCAN can give a metal moments that are too large, or that the real one lacks, and can choose the wrong order."], "values": {"surface_energy_J_per_m2": 1.15, "work_function_eV": 2.78, "tensile_surface_stress_averaged_over_directions_N_per_m": 0.9, "outer_atoms_move_out_from_slab_middle_A": {"Mg": -0.05, "La": -0.19, "Ge": -0.23}, "moment_within_spheres_of_topmost_atoms_μB": {"La": 0.26}, "their_moment_within_spheres_in_the_crystal_μB": {"La": 0.31}}, "structure": {"origin_choice": 2, "cell": {"a": 4.369, "c": 7.806}, "sites": [["La", "2c", 0.25, 0.25, 0.3535], ["Mg", "2a", 0.75, 0.25, 0], ["Ge", "2c", 0.25, 0.25, 0.7749]], "relaxed_in": "r²SCAN", "starting_structure": "a calculated one from the Alexandria database", "slab": {"atoms": 36, "thickness_A": 13.1, "surface_cell": {"a": 4.37, "b": 15.61, "gamma": 90.0}}}, "ground_state": {"method": "r²SCAN", "program": "dft", "energy_above_hull_meV_per_atom": 1, "magnetic_order": "ferromagnetic"}, "notes_on_the_results": {"notes": ["The cut breaks 11.7 La–Ge (3.25 Å), 11.7 La–Mg (3.52 Å), 5.9 La–La (3.84 Å), 5.9 Mg–Ge (2.80 Å) and 5.9 Mg–Mg (3.09 Å) bonds per nm², for the two new faces together.", "Another cut of this face gives 1.08 J/m²."]}, "run_times": {"this_property": ["The learned potential PET-OMat, first guess at the structure, which DFT may not use (6 atoms): 12 s on 4 vCPUs (AMD EPYC).", "The learned potential PET-OMat, screening and relaxations of candidate slabs, 3 runs (at most 96 atoms): from 28 s (1 face) to 2.1 min (12 faces) on 16 vCPUs (AMD EPYC), summing to 3.3 min.", "r²SCAN relaxation in a fixed cell, 5 runs (spin-polarised, cell with vacuum): from 30 s (12 atoms, 81 k-points, 4 steps) to 2.5 min (18 atoms, 45 k-points, 5 steps) on 16 vCPUs, summing to 6.4 min.", "r²SCAN single point, 9 runs (spin-polarised): from 19 s (12 atoms, 169 k-points, cell with vacuum) to 2.5 min (36 atoms, 52 k-points, cell with vacuum) on 16 vCPUs, summing to 10 min.", "Together these used 5.4 vCPU-hours.", "These runs were for 4 cuts of its faces together."]}}